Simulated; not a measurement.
{"material": "amorphous SiO₂/largely crystalline HfO₂ with an oxide layer of 75% Gd and 25% Th", "family": "dipole layers between amorphous silica and largely crystalline hafnia", "design": {"dopant": "Gd", "codopant": "Th", "share": 25}, "added_cations_1e14_per_cm2": {"Gd": 5.44, "Th": 1.81}, "method": "Learned potentials made this structure. NEP89 quenched the two films, and PET-MAD relaxed them, and then, with every mass set to 25 u, melted the middle of the stack at 5000 K, held it at 3200 K for 4.5 ps, cooled it to 1400 K in 9 ps and then to 100 K, and relaxed it. r²SCAN in VASP at 420 eV (PAW, Γ point, dipole correction) then relaxed it for up to 12 steps, towards 0.12 eV/Å. Atoms tagged 0 stayed where the potentials put them, and those tagged 2 moved as one body. A threshold shift is the vacuum step of a blank, which is the same stack with a layer of HfO₂, less this stack's. The learned potential is poor for open 4f shells, so it melted Y in place of Gd, and only the DFT relaxation tells the two apart. There Gd is trivalent, with its 4f electrons held in the core, so their levels are left out of the gap. Our DFT code has no PAW file of Eu, Gd or Yb with 4f in the core, so VASP calculated these cells. The undoped ones are our DFT code's.", "check_against_measurements": "This method missed its check: for six elements, differences between mean shifts were 0.32 V off, where 0.25 was allowed and predicting no change gives 0.44. That supports a large change's direction, and not its size. The other quantities are unchecked. Measured with Gd alone, in other stacks: about −0.35 V from a cap of unknown dose, though +0.11 V without the gate's silicon overlayer (Caraveo-Frescas et al., Applied Physics Letters, 2012). No measured shift was compared for Th.", "limits": "There is no silicon channel, gate metal or fixed charge, and the layer was put at the interface by hand. The potentials have no explicit long-range electrostatics. PET-MAD's energies favour large dipoles more than r²SCAN's do, so it probably exaggerates differences between layers. The slab's free faces can set its gap. The melt's height is fixed by an assumed volume for each oxide, which the added thickness mostly repeats.", "note": "This is one small glass. Its step scatters from glass to glass by 0.6 to 1.2 V, depending on the layer, so only the mean of many is a prediction. A state's shares are of its weight inside VASP's PAW spheres, and another division would give other shares.", "zero_of_the_shifts": "The blank only adds HfO₂ to HfO₂, which should shift nothing, yet its vacuum step lies 0.26 ± 0.05 V from that of the stack with no layer, for an unknown cause. So the zero of these shifts is unsure by about that much, and those from the blank were mostly more negative than the measured ones.", "threshold_shift_of_all_cells_V": {"mean": -0.355, "standard_error": 0.073, "cells": 128, "mean_from_the_stack_with_no_layer": -0.09}, "r2SCAN": {"vacuum_step_hafnia_less_silica_eV": -0.732, "slab_gap_eV": 4.115, "highest_filled_state_shares": {"Si": 0.0, "O": 0.94, "Hf": 0.06, "Gd": 0.0, "Th": 0.0}, "lowest_empty_state_shares": {"Si": 0.0, "O": 0.08, "Hf": 0.1, "Gd": 0.06, "Th": 0.76}, "threshold_shift_V": -0.873, "largest_force_left_eV_per_angstrom": 0.054, "dopants": {"Gd": {"effective_coordination_number": 5.79, "oxygen_bond_angstrom": 2.316, "share_of_its_oxygens_on_Si": 0.38, "share_of_its_oxygens_on_Hf": 0.69}, "Th": {"effective_coordination_number": 5.7, "oxygen_bond_angstrom": 2.361, "share_of_its_oxygens_on_Si": 0.42, "share_of_its_oxygens_on_Hf": 0.67}}, "Si_O_Si_bridges": 39, "oxygens_on_one_Si": 18, "O_O_bonds": 0}, "structure_from_the_learned_potentials": {"cell_angstrom": [10.5, 10.5, 30.0], "elements": "Si Si O O Si O O Si O Si Si Si O O O O Si Si O O O O Si O O O O O Si O Si O O O O O Si O Si O Si O O O O O O O O O Si O Si Si Si Si O Si O O O O O Si Si O O O O O O Si O Hf O Hf O O O O O O O O O Hf O Hf Hf O O O O O O Hf Hf O Hf Hf O O O O O O Hf Hf O Hf Hf Hf O O Hf O Hf O O Hf O Hf O O Hf Hf O Hf O O O O O O Hf O O O O Hf O Hf O O O O Gd Th Gd O Gd Gd Gd O O Th O O O O O Gd O O O", "tags": "011000010001101000101101010110100101011010111000000101110001111011010101222121111121211212211212111121122221112122212222222212112221112211221111111111111111111111111", "positions_angstrom": [[4.136, 7.156, 6.605], [5.316, 1.131, 11.351], [8.755, 4.865, 11.106], [8.192, 3.64, 8.923], [0.783, 10.255, 6.257], [3.46, 0.611, 9.289], [5.888, 6.121, 8.823], [1.395, 7.728, 11.491], [10.328, 5.417, 8.201], [1.398, 2.364, 6.75], [1.23, 7.497, 6.176], [2.909, 2.143, 17.086], [8.31, 2.119, 11.141], [1.045, 3.868, 6.326], [2.402, 3.06, 9.868], [9.166, 0.664, 9.122], [3.33, 0.616, 7.681], [4.938, 7.411, 9.22], [5.517, 5.515, 18.184], [4.761, 0.127, 7.142], [4.857, 2.599, 10.864], [1.114, 6.108, 16.342], [5.347, 4.935, 7.801], [3.917, 0.182, 11.582], [4.253, 4.158, 8.71], [5.863, 1.056, 12.836], [7.31, 9.97, 7.358], [1.207, 6.628, 10.294], [8.102, 0.653, 10.435], [4.71, 5.647, 6.485], [8.879, 3.457, 10.369], [0.608, 2.029, 8.131], [0.932, 1.259, 5.621], [10.1, 9.762, 15.281], [3.703, 7.352, 8.163], [3.747, 4.799, 11.361], [5.804, 9.42, 7.426], [1.253, 0.896, 10.577], [8.496, 9.928, 15.716], [8.168, 1.87, 6.976], [1.042, 2.275, 9.7], [9.794, 10.191, 6.853], [7.454, 0.331, 14.925], [1.795, 8.729, 16.332], [2.168, 7.433, 12.862], [0.265, 6.257, 5.732], [1.03, 7.616, 7.805], [5.348, 8.243, 6.358], [2.071, 10.156, 7.275], [5.714, 8.797, 8.93], [7.937, 3.423, 7.349], [10.453, 3.212, 10.355], [8.584, 0.428, 7.6], [2.628, 0.045, 10.547], [3.82, 3.723, 10.205], [9.056, 8.248, 11.033], [6.418, 3.913, 7.173], [10.377, 4.962, 6.639], [2.784, 7.264, 5.748], [4.579, 7.52, 10.774], [2.196, 9.019, 10.818], [7.982, 7.269, 11.748], [7.038, 4.996, 12.983], [0.256, 6.779, 8.97], [5.014, 6.527, 15.24], [2.337, 0.624, 17.052], [2.973, 2.084, 7.052], [9.488, 7.681, 9.556], [0.846, 8.879, 5.405], [10.398, 8.194, 11.974], [8.918, 4.305, 6.394], [8.268, 5.778, 12.338], [3.576, 0.222, 24.53], [10.196, 7.219, 23.067], [6.062, 1.97, 22.767], [5.156, 5.582, 20.144], [6.06, 5.469, 22.774], [5.408, 0.099, 16.952], [6.423, 5.782, 15.713], [3.722, 8.966, 18.534], [4.937, 3.697, 20.914], [5.881, 3.146, 14.489], [0.811, 8.968, 22.775], [9.095, 5.746, 16.257], [0.809, 5.47, 22.78], [3.729, 9.492, 16.42], [0.037, 1.52, 18.474], [2.283, 1.97, 24.159], [5.61, 1.137, 14.825], [8.825, 3.718, 24.536], [8.786, 1.975, 22.571], [8.17, 8.334, 15.867], [10.093, 0.237, 20.962], [3.538, 1.977, 22.575], [4.263, 10.018, 14.552], [10.196, 3.72, 23.064], [0.597, 1.821, 20.36], [9.364, 5.842, 13.555], [0.127, 4.489, 17.17], [8.508, 2.237, 17.776], [6.061, 8.969, 22.772], [10.092, 6.984, 21.029], [1.845, 3.337, 17.1], [3.537, 8.968, 22.578], [3.574, 3.719, 24.533], [8.783, 5.469, 22.579], [2.282, 5.468, 24.164], [3.315, 8.985, 20.499], [7.029, 3.034, 16.746], [9.089, 5.416, 20.18], [2.282, 8.968, 24.162], [0.459, 10.31, 17.181], [8.825, 0.222, 24.526], [8.823, 7.22, 24.537], [7.531, 8.968, 24.16], [7.174, 8.929, 19.053], [10.199, 0.22, 23.058], [6.384, 3.718, 24.585], [3.533, 5.469, 22.577], [7.533, 1.97, 24.156], [3.573, 7.219, 24.532], [4.949, 0.22, 23.061], [6.386, 0.222, 24.585], [1.133, 3.718, 24.591], [1.742, 5.331, 20.643], [7.531, 5.468, 24.162], [9.063, 6.953, 18.75], [3.767, 2.087, 20.401], [1.136, 0.221, 24.585], [1.133, 7.222, 24.595], [6.383, 7.22, 24.588], [9.087, 4.012, 18.572], [4.862, 0.221, 20.633], [10.288, 3.821, 20.964], [4.945, 3.719, 23.06], [8.785, 8.966, 22.577], [4.764, 7.438, 20.907], [2.278, 0.606, 20.348], [0.811, 1.971, 22.772], [4.946, 7.217, 23.061], [9.608, 3.07, 16.117], [5.997, 10.47, 18.878], [7.213, 1.421, 19.095], [2.03, 7.541, 20.404], [0.674, 5.461, 18.989], [8.821, 0.187, 17.142], [4.911, 4.666, 13.121], [7.269, 6.952, 17.654], [4.102, 8.488, 12.59], [8.518, 9.765, 11.153], [5.092, 3.955, 16.686], [9.268, 8.82, 20.132], [1.945, 7.257, 18.13], [4.019, 5.243, 15.187], [3.934, 2.191, 15.825], [10.332, 7.29, 15.025], [4.663, 7.685, 16.298], [0.374, 8.975, 18.545], [3.248, 5.564, 19.405], [5.132, 6.968, 13.696], [2.169, 3.284, 20.524], [7.952, 4.197, 14.997], [6.461, 0.592, 10.299], [3.954, 2.329, 18.375], [7.174, 5.813, 20.086]]}, "structure_after_r2SCAN": {"cell_angstrom": [10.5, 10.5, 30.0], "elements": "Si Si O O Si O O Si O Si Si Si O O O O Si Si O O O O Si O O O O O Si O Si O O O O O Si O Si O Si O O O O O O O O O Si O Si Si Si Si O Si O O O O O Si Si O O O O O O Si O Hf O Hf O O O O O O O O O Hf O Hf Hf O O O O O O Hf Hf O Hf Hf O O O O O O Hf Hf O Hf Hf Hf O O Hf O Hf O O Hf O Hf O O Hf Hf O Hf O O O O O O Hf O O O O Hf O Hf O O O O Gd Th Gd O Gd Gd Gd O O Th O O O O O Gd O O O", "tags": "011000010001101000101101010110100101011010111000000101110001111011010101222121111121211212211212111121122221112122212222222212112221112211221111111111111111111111111", "positions_angstrom": [[4.136, 7.156, 6.605], [5.339, 1.096, 11.322], [8.854, 4.924, 10.992], [8.192, 3.64, 8.923], [0.783, 10.255, 6.257], [3.46, 0.611, 9.289], [5.888, 6.121, 8.823], [1.389, 7.728, 11.478], [10.328, 5.417, 8.201], [1.398, 2.364, 6.75], [1.23, 7.497, 6.176], [3.216, 1.927, 16.979], [8.307, 2.14, 11.13], [1.045, 3.868, 6.326], [2.424, 3.029, 9.884], [9.166, 0.664, 9.122], [3.33, 0.616, 7.681], [4.938, 7.411, 9.22], [5.917, 5.32, 18.101], [4.761, 0.127, 7.142], [4.854, 2.608, 10.952], [1.437, 5.873, 16.194], [5.347, 4.935, 7.801], [3.934, 0.177, 11.58], [4.253, 4.158, 8.71], [5.993, 0.904, 12.748], [7.31, 9.97, 7.358], [1.202, 6.618, 10.295], [8.087, 0.674, 10.418], [4.71, 5.647, 6.485], [8.908, 3.466, 10.349], [0.608, 2.029, 8.131], [0.932, 1.259, 5.621], [10.433, 9.557, 15.123], [3.703, 7.352, 8.163], [3.766, 4.814, 11.359], [5.804, 9.42, 7.426], [1.269, 0.859, 10.571], [8.831, 9.73, 15.567], [8.168, 1.87, 6.976], [1.062, 2.245, 9.705], [9.794, 10.191, 6.853], [7.77, 0.108, 14.76], [2.135, 8.545, 16.191], [2.1, 7.398, 12.886], [0.265, 6.257, 5.732], [1.03, 7.616, 7.805], [5.348, 8.243, 6.358], [2.071, 10.156, 7.275], [5.714, 8.797, 8.93], [7.937, 3.423, 7.349], [10.471, 3.166, 10.368], [8.584, 0.428, 7.6], [2.652, 0.016, 10.555], [3.823, 3.73, 10.216], [9.049, 8.272, 11.015], [6.418, 3.913, 7.173], [10.377, 4.962, 6.639], [2.784, 7.264, 5.748], [4.586, 7.507, 10.764], [2.235, 8.986, 10.823], [8.018, 7.264, 11.755], [7.194, 4.878, 12.888], [0.256, 6.779, 8.97], [5.228, 6.301, 15.175], [2.656, 0.402, 16.987], [2.973, 2.084, 7.052], [9.492, 7.7, 9.538], [0.846, 8.879, 5.405], [10.412, 8.266, 11.923], [8.918, 4.305, 6.394], [8.373, 5.761, 12.281], [3.988, -0.03, 24.374], [10.608, 6.967, 22.91], [6.474, 1.718, 22.61], [5.563, 5.344, 20.055], [6.472, 5.217, 22.617], [5.767, -0.098, 16.804], [6.676, 5.61, 15.592], [4.181, 8.843, 18.439], [5.342, 3.438, 20.772], [6.192, 2.926, 14.42], [1.223, 8.716, 22.618], [9.409, 5.517, 16.132], [1.221, 5.218, 22.623], [4.046, 9.317, 16.355], [0.377, 1.281, 18.364], [2.695, 1.718, 24.002], [5.923, 0.935, 14.758], [9.237, 3.466, 24.379], [9.198, 1.723, 22.414], [8.499, 8.142, 15.754], [10.515, -0.004, 20.83], [3.95, 1.725, 22.418], [4.552, 9.823, 14.491], [10.608, 3.467, 22.907], [0.99, 1.585, 20.231], [9.537, 5.794, 13.42], [0.437, 4.284, 17.042], [8.854, 2.007, 17.666], [6.473, 8.716, 22.615], [10.531, 6.711, 20.889], [2.153, 3.116, 16.975], [3.949, 8.715, 22.421], [3.986, 3.467, 24.376], [9.195, 5.216, 22.422], [2.694, 5.216, 24.007], [3.68, 8.78, 20.381], [7.374, 2.796, 16.636], [9.478, 5.164, 20.067], [2.694, 8.716, 24.005], [0.792, 10.089, 17.058], [9.237, -0.03, 24.369], [9.235, 6.967, 24.38], [7.943, 8.716, 24.003], [7.541, 8.688, 18.852], [10.611, -0.032, 22.902], [6.796, 3.466, 24.428], [3.945, 5.216, 22.42], [7.945, 1.718, 23.999], [3.985, 6.966, 24.375], [5.361, -0.032, 22.904], [6.798, -0.031, 24.428], [1.545, 3.466, 24.434], [2.132, 5.086, 20.495], [7.943, 5.216, 24.005], [9.471, 6.68, 18.634], [4.154, 1.849, 20.28], [1.548, -0.032, 24.428], [1.545, 6.969, 24.438], [6.795, 6.968, 24.431], [9.426, 3.781, 18.456], [5.263, -0.018, 20.522], [10.684, 3.564, 20.818], [5.357, 3.467, 22.903], [9.197, 8.713, 22.42], [5.154, 7.192, 20.773], [2.676, 0.365, 20.217], [1.223, 1.719, 22.615], [5.358, 6.965, 22.904], [9.94, 2.848, 16.013], [6.326, 10.193, 18.733], [7.53, 1.162, 18.93], [2.446, 7.31, 20.224], [1.077, 5.196, 18.842], [9.176, -0.003, 16.985], [5.078, 4.409, 13.05], [7.676, 6.693, 17.518], [4.175, 8.381, 12.653], [8.455, 9.769, 11.129], [5.412, 3.72, 16.655], [9.634, 8.574, 19.999], [2.384, 6.979, 17.96], [4.268, 4.986, 15.147], [4.235, 1.936, 15.711], [10.704, 7.127, 14.881], [4.82, 7.441, 16.237], [0.747, 8.744, 18.395], [3.66, 5.303, 19.289], [5.235, 6.771, 13.634], [2.565, 3.039, 20.404], [8.252, 3.988, 14.864], [6.454, 0.652, 10.192], [4.277, 2.115, 18.255], [7.575, 5.573, 19.984]]}, "run_times": ["melt and quench of 2 cells with the learned potential PET-MAD, 64 runs (165 atoms): 2,091 to 6,829 s each on 4 vCPUs (AMD EPYC, Intel Xeon).", "r²SCAN relaxation in VASP, 128 runs (165 atoms): 1,042 to 4,880 s each on 16 vCPUs (AMD EPYC, Intel Xeon).", "HSE06 single point in VASP, 4 runs (165 atoms): 1,781 to 2,546 s each on 16 vCPUs (AMD EPYC)."]}